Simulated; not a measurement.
{"formula": "CsCd2Zn2As3", "space_group": "P4mm", "property": "orbital make-up of the electronic states", "method": {"name": "r²SCAN+rVV10, with Löwdin's projections of the states", "program": "our DFT code", "known_error": "In our tests on 61 crystals, our DFT code and VASP agreed within 0.05 eV on a centre and 1 point on a share nine times in ten, but another choice of orbitals often changes a share by 10 to 60% of itself, and typically moves a centre by 0.1 eV, or by 0.3 for an early metal's d and 0.7 for a metal's p."}, "notes": ["Our DFT code projects the states on free atoms' orbitals, made orthogonal by Löwdin's method, and our own script averages over energy, so counts and shares are approximate.", "A shell's centre is the mean energy of the middle 80% of its filled states, over all its element's atoms, and its marks are the means around their 10% and 90% points. Its count includes its share of the bonds, so a formally empty shell has one too.", "In our tests against measurement (in arXiv:1505.05245 and arXiv:2007.11150), r²SCAN put the d states of Zn and Cd 1.6 to 3.2 eV too high.", "Energies are from the valence-band top, and states are counted down to −17 eV. A shell may have gaps between its marks, so its centre is a mean and needn't be a level. Weight in a distant band can pull a mark far out, and the centre too.", "The shares of the highest filled and the lowest empty state are means over any states that are degenerate with them. Those within 0.3 eV can differ, since a flatter band nearby can outweigh that state.", "The empty d shell of Cs isn't projected on, so the other atoms' shares take in part of that weight.", "These states are calculated without spin–orbit coupling, which would split Cs 5p."], "caution": "Some of these results are doubtful; see the notes after them.", "values": {"filled_shells": {"Cs 5p": {"electrons_per_atom": 6.0, "centre_eV": -9.15, "lower_mark_eV": -9.4, "upper_mark_eV": -8.7}, "Cd 4d": {"electrons_per_atom": 10.0, "centre_eV": -9.1, "lower_mark_eV": -9.7, "upper_mark_eV": -8.6}, "Zn 3d": {"electrons_per_atom": 10.0, "centre_eV": -7.35, "lower_mark_eV": -7.6, "upper_mark_eV": -7.1}, "As 4s": {"electrons_per_atom": 1.8, "centre_eV": -10.67, "lower_mark_eV": -12.0, "upper_mark_eV": -5.4}, "As 4p": {"electrons_per_atom": 4.6, "centre_eV": -2.53, "lower_mark_eV": -5.9, "upper_mark_eV": -0.7}}, "shares_within_0.3_eV_of_the_valence_band_top_percent": {"As 4p": 91, "Zn 3d": 2, "Cd 4d": 2, "the rest": 4}, "shares_within_0.3_eV_of_the_conduction_band_bottom_percent": {"As 4p": 5, "Zn 3d": 1, "the rest": 94}, "shares_of_the_highest_filled_state_percent": {"As 4p": 93, "Zn 3d": 2, "Cd 4d": 2, "the rest": 2}, "shares_of_the_lowest_empty_state_percent": {"Zn 3d": 1, "the rest": 99}}, "structure": {"cell": {"a": 4.334, "c": 10.647}, "sites": [["Cs", "1a", 0, 0, 0], ["Cd", "2c", 0.5, 0, 0.3514], ["Zn", "2c", 0.5, 0, 0.6688], ["As", "1a", 0, 0, 0.5263], ["As", "1b", 0.5, 0.5, 0.2044], ["As", "1b", 0.5, 0.5, 0.7899]], "relaxed_in": "r²SCAN+rVV10", "starting_structure": "a calculated one from the Open Quantum Materials Database"}, "ground_state": {"method": "r²SCAN+rVV10", "program": "our DFT code", "energy_above_hull_meV_per_atom": 21, "magnetic_order": "none"}, "notes_on_the_results": {"notes": ["Cs 5p nowhere holds most of the states, so it has no band of its own.", "The rest of the states lies in shells that aren't named, such as most elements' outer s, or in no orbital, as between the atoms. At the conduction-band bottom it is so large that the named shells are a poor description. Most metals' empty p shells aren't projected on, so their neighbours' counts and shares take in part of that weight.", "The remaining notes are on the crystal's structure and ground state.", "In r²SCAN+rVV10, a gap as narrow as this crystal's is often half the real one, or less."]}, "run_times": {"this_property": ["Our DFT code, r²SCAN+rVV10 single point with density of states (8 atoms, 147 k-points, 1,014-point k-mesh for the density of states): 10 s on 16 vCPUs (AMD EPYC)."]}}